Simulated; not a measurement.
{"formula": "Sr2Cu2CoO2Se2", "space_group": "I4/mmm", "property": "orbital make-up of the electronic states", "method": {"name": "r²SCAN, with Löwdin's projections of the states", "program": "our DFT code", "known_error": "In our tests on 61 crystals, our DFT code and VASP agreed within 0.05 eV on a centre and 1 point on a share nine times in ten, but another choice of orbitals often changes a share by 10 to 60% of itself, and typically moves a centre by 0.1 eV, or by 0.3 for an early metal's d and 0.7 for a metal's p."}, "notes": ["Our DFT code projects the states on free atoms' orbitals, made orthogonal by Löwdin's method, and our own script averages over energy, so counts and shares are approximate.", "A shell's centre is the mean energy of the middle 80% of its filled states, over all its element's atoms, and its marks are the means around their 10% and 90% points. Its count includes its share of the bonds, so a formally empty shell has one too.", "What a shell has below the lowest energy that is counted, as in the 2s bands of N, O and F, is left out, so its count can be short.", "Energies are from the valence-band top, and states are counted down to −12 eV. A shell may have gaps between its marks, so its centre is a mean and needn't be a level. Weight in a distant band can pull a mark far out, and the centre too.", "The shares of the highest filled and the lowest empty state are means over any states that are degenerate with them. Those within 0.3 eV can differ, since a flatter band nearby can outweigh that state.", "The rest of the states lies in shells that aren't named, such as most elements' outer s, or in no orbital, as between the atoms. At the lowest empty state it is so large that the named shells are a poor description. Most metals' empty p shells aren't projected on, so their neighbours' counts and shares take in part of that weight.", "The empty d shell of Sr is projected on for the shares, and not for the counts.", "The d shell of Sr is wide enough to take in part of the neighbours' states, so its weight in the filled states can be too high.", "These states are calculated without spin–orbit coupling, which would split Se 4p.", "The remaining notes are on the crystal's structure and ground state.", "r²SCAN can choose the wrong magnetic order, or give one to a crystal that really has none."], "caution": "The crystal's structure or ground state is in some doubt; see the notes after the results.", "values": {"filled_shells": {"Cu 3d": {"electrons_per_atom": 9.8, "centre_eV": -2.1, "lower_mark_eV": -3.7, "upper_mark_eV": -0.9}, "Co 3d": {"electrons_per_atom": 7.3, "centre_eV": -2.31, "lower_mark_eV": -5.1, "upper_mark_eV": -0.2}, "O 2p": {"electrons_per_atom": 5.3, "centre_eV": -3.54, "lower_mark_eV": -5.5, "upper_mark_eV": -1.4}, "Se 4p": {"electrons_per_atom": 5.1, "centre_eV": -3.7, "lower_mark_eV": -5.6, "upper_mark_eV": -0.7}}, "shares_within_0.3_eV_of_the_valence_band_top_percent": {"Co 3d": 58, "O 2p": 15, "Se 4p": 13, "Cu 3d": 11, "Sr 4d": 2, "the rest": 1}, "shares_within_0.3_eV_of_the_conduction_band_bottom_percent": {"Co 3d": 86, "O 2p": 8, "Sr 4d": 3, "the rest": 3}, "shares_of_the_highest_filled_state_percent": {"Se 4p": 37, "Cu 3d": 31, "Co 3d": 23, "O 2p": 5, "Sr 4d": 3, "the rest": 1}, "shares_of_the_lowest_empty_state_percent": {"Co 3d": 35, "Sr 4d": 4, "Se 4p": 2, "Cu 3d": 1, "the rest": 59}}, "structure": {"cell": {"a": 4.031, "c": 18.382}, "sites": [["Sr", "4e", 0, 0, 0.4119], ["Cu", "4d", 0, 0.5, 0.25], ["Co", "2a", 0, 0, 0], ["O", "4c", 0, 0.5, 0], ["Se", "4e", 0, 0, 0.1689]], "relaxed_in": "r²SCAN", "starting_structure": "a measured one from the Crystallography Open Database"}, "ground_state": {"method": "r²SCAN", "program": "our DFT code", "energy_above_hull_meV_per_atom": 36, "magnetic_order": "antiferromagnetic"}, "notes_on_the_results": {"notes": ["The remaining notes are on the crystal's structure and ground state.", "Without a U, the gap in r²SCAN of a compound with moments on an open d shell can be several times too narrow."]}, "run_times": {"this_property": ["Our DFT code, r²SCAN single point with density of states, 2 runs (18 atoms, 5×5×5 k-mesh, 10×10×10 k-mesh for the density of states, spin-polarised): 91 to 94 s each on 16 vCPUs (AMD EPYC).", "Of these, the runs added for the analysis of the shells (methods run: r²SCAN) used 25 vCPU-minutes.", "Of these, the runs added for the analysis of the band edges (methods run: r²SCAN) used 24 vCPU-minutes.", "A calculation may also rest on runs that weren't added for it."]}}